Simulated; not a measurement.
{"formula": "BaTiO3", "space_group": "P4mm", "property": "a dopant's or impurity's charge states, levels and formation energy", "of": {"defect": "K on Ti's site"}, "series": ["Guests on Ti's site in BaTiO3 (P4mm)", "K on Ti's site in different crystals"], "results": {"r²SCAN": {"method": {"name": "r²SCAN supercell at one k-point, searched from several starting structures in PBEsol, corrected for its size, and set against HSE06's band edges, with the energies of the states that are stable or nearly so from a larger supercell of 130 atoms", "program": "VASP 6.6.1 for the supercells and the alignment of the band edges, and our DFT code for the host's permittivities, gap in HSE06 and competing phases, with our own scripts for the search, the relaxations and the size correction", "known_error": "As it's run here, against 16 measured levels of s and p elements on a site (12 in Si or Ge), this method was 0.09 eV off on average, or 7% of the gap (34% at worst), where guessing mid-gap is 31% off. That passed our mark. It gave no value for 2 more. The tests of the method as it's run here weren't blind: the calculation, and our rules for which values count, were refined after results on those cases had been seen, though nothing was fitted to them. Formation energies were checked only for 8 interstitial 3d metals in Si, and were 0.43 eV (16%) from measured ones on average, and mostly too low.", "formation_energies": "They are VASP's, all shifted by under 0.01 eV, which is our DFT code's difference from it on single points at a charge of −3, each with its own elements. That is because VASP's PAW files here are lighter."}, "values": {"host_band_gap_in_HSE06_eV": 3.31, "stable_charges": [1, -3], "further_charges_may_be_stable": true, "transition_levels": [{"charges": "+1/-3", "above_valence_band_eV": 0.88, "below_conduction_band_eV": 2.43}], "formation_energy_with_fermi_level_at_valence_band_top_eV": {"+1": 3.59, "-1": 5.4, "-3": 7.1}, "formation_energy_with_fermi_level_in_mid_gap_eV": 2.14, "growth_for_these_energies": {"favours_the_defect": "most", "chemical_potentials_from_elements_at_0_K_eV": {"K": -1.89, "Ti": -8.88}, "in_equilibrium_with": ["O₂ gas at 1000 K and 1 bar", "solid K₂TiO₃ from the Materials Project", "solid Ba₂TiO₄ from the Materials Project"]}}, "bader_charges": {"method": "Bader's partition of r²SCAN's density in our DFT code, on VASP's structures and spins, in units of e. They are usually much smaller than formal charges.", "by_the_cell's_charge": {"+1": {"guest": 0.81, "atom_that_it_replaces": 2.3, "nearest_neighbours": [{"element": "O", "count": 6, "mean_charge": -1.05, "in_the_perfect_crystal": -1.29}]}, "−3": {"guest": 0.76, "atom_that_it_replaces": 2.3, "nearest_neighbours": [{"element": "O", "count": 6, "mean_charge": -1.25, "in_the_perfect_crystal": -1.29}]}}}, "second_code": {"method": "Our DFT code repeated the stable states in r²SCAN as single points on VASP's structures and spins, with its own PAW files and its own energies of the elements. It then searched each for a lower electronic state, with the spin free and the atoms held. The structures, the band edges, any change in a larger supercell and any hydrogen-like estimate are taken from the first calculation, so those aren't checked.", "formation_energy_from_the_elements_in_mid_gap": {"VASP_eV": 9.12, "dft_eV": 9.12, "difference_as_percent": 0.0}, "search_by_charge": {"+1": "It found no state more than 0.05 eV lower.", "−3": "It found no state more than 0.05 eV lower."}}}, "HSE06": {"method": {"name": "HSE06 supercell at one k-point, with the atoms relaxed from where r²SCAN left them after a search in PBEsol, and corrected for its size, with r²SCAN's changes of energy in a larger supercell of 130 atoms", "program": "Our DFT code, after the semilocal runs in VASP 6.6.1, with our own scripts for the search, the relaxations and the size correction", "known_error": "As it's run here, against 18 measured levels of s and p elements on a site (13 in Si or Ge), this method was 0.08 eV off on average, or 9% of the gap (36% at worst), and mostly too high, where guessing mid-gap is 32% off. That passed our mark. The tests of the method as it's run here weren't blind: the calculation, and our rules for which values count, were refined after results on those cases had been seen, though nothing was fitted to them."}, "values": {"host_band_gap_eV": 3.35, "stable_charges": null, "transition_levels": [{"charges": "+1/-3", "above_valence_band_eV": null, "below_conduction_band_eV": null}]}}, "DD-RSH-CAM": {"method": {"name": "DD-RSH-CAM supercell at one k-point, with the atoms relaxed from where r²SCAN left them after a search in PBEsol, and corrected for its size, with r²SCAN's changes of energy in a larger supercell of 130 atoms", "program": "Our DFT code, after the semilocal runs in VASP 6.6.1, with our own scripts for the search, the relaxations and the size correction", "known_error": "As it's run here, against 16 measured levels of s and p elements on a site (13 in Si or Ge), this method was 0.10 eV off on average, or 10% of the gap (42% at worst), and mostly too high, where guessing mid-gap is 31% off. That passed our mark. It gave no value for 2 more. The tests of the method as it's run here weren't blind: the calculation, and our rules for which values count, were refined after results on those cases had been seen, though nothing was fitted to them."}, "values": {"host_band_gap_eV": 4.31, "stable_charges": [1, -3], "transition_levels": [{"charges": "+1/-3", "above_valence_band_eV": 1.54, "below_conduction_band_eV": 2.78}], "further_charges_may_be_stable": true}}}, "formation_energy_from_the_elements_in_mid_gap": {"about": "The guest comes from its element at 0 K, and any atom that it replaces returns to its own, so no compound limits their chemical potentials. The Fermi level is in the middle of HSE06's gap, and each method has its own lowest charge there. The elements have r²SCAN's structures and magnetic orders in each method, but for weak moments and moves worth under 0.05 eV, and any change that r²SCAN found in a larger supercell is added in each. Unless it's noted otherwise, the r²SCAN and rev-vdW-DF2 values are VASP's, shifted by our DFT code's difference from it on single points in r²SCAN. The HSE06 value comes from the same code and supercells as its levels, with no dispersion forces. The rev-vdW-DF2 value comes from single points in VASP on r²SCAN's structures and spins, at each charge within 0.5 eV of the lowest in r²SCAN. HSE06's and rev-vdW-DF2's formation energies haven't been checked against measurements. HSE06's value rests on elemental Ti, and a hybrid is poorly suited to a metal with partly filled d bands.", "r²SCAN": {"program": "VASP, shifted towards our DFT code", "charge": -3, "energy_eV": 9.12}, "HSE06": {"program": "our DFT code", "charge": -3, "energy_eV": 8.83, "by_charge_with_fermi_level_at_valence_band_top_eV": {"−3": 13.85}}, "rev-vdW-DF2": {"program": "VASP, shifted towards our DFT code", "charge": -3, "energy_eV": 8.68}, "agreement": {"on_the_sign": "they agree", "spread_eV": 0.44, "spread_as_percent_of_the_mean_size": 5}}, "explaining_quantities": {"about": "These are for the first supercell, and the charges that came out stable, except those whose energy is only an estimate. Each functional relaxes from the last one's structure, and stops once it's predicted to gain under 8 meV more (16 in r²SCAN, after its first step), so distances may be a few hundredths of an Å off its own minimum, or still the last one's. One k-point can split bonds that should be equal, by as much as 6% for a soft centre in a narrow gap, and so a splitting of that size doesn't show a real distortion. A guest's move off its site may be false too. Orbitals are Kohn–Sham ones at the supercell's one k-point, which misses the band edges, and count from that functional's own valence-band top with no correction for the cell's charge, so they aren't transition levels. The nearest atoms needn't all be bonded.", "host_band_edges_on_r²SCAN's_structure_with_the_mean_potentials_aligned": {"r²SCAN": {"valence_band_top_eV": 0.0, "conduction_band_bottom_eV": 2.18}, "HSE06": {"valence_band_top_eV": -0.72, "conduction_band_bottom_eV": 2.58}}, "r²SCAN": {"moments_and_shares": "within VASP's atomic spheres", "nearest_atoms_of_the_replaced_atom_Å": {"O": [1.85, 1.99, 1.99, 1.99, 2.0, 2.27]}, "by_charge": {"+1": {"nearest_atoms_Å": {"O": [2.38, 2.4, 2.43, 2.45, 2.49, 2.51]}, "guest_off_its_site_Å": 0.46, "largest_move_of_a_host_atom_Å": 1.21, "the_cell's_moment_μB": 0, "highest_filled_orbital": {"eV": -0.31, "percent_on_the_guest": 0}, "lowest_empty_orbital": {"eV": 2.78, "percent_on_the_guest": 0}}, "-3": {"nearest_atoms_Å": {"O": [2.27, 2.29, 2.29, 2.29, 2.33, 2.39]}, "guest_off_its_site_Å": 0.06, "largest_move_of_a_host_atom_Å": 0.43, "the_cell's_moment_μB": 0, "highest_filled_orbital": {"eV": -0.27, "percent_on_the_guest": 0}, "lowest_empty_orbital": {"eV": 2.8, "percent_on_the_guest": 0}}}}, "HSE06": {"moments_and_shares": "Hirshfeld's and Voronoi's, in our DFT code", "nearest_atoms_of_the_replaced_atom_Å": {"O": [1.8, 1.98, 1.99, 2.0, 2.0]}, "by_charge": {"+1": {"is_settled": false, "nearest_atoms_Å": {"O": [2.42, 2.45, 2.48, 2.5, 2.53]}, "guest_off_its_site_Å": 0.44, "largest_move_of_a_host_atom_Å": 1.23, "the_cell's_moment_μB": 0, "highest_filled_orbital": {"eV": -0.39, "percent_on_the_guest": 0}, "lowest_empty_orbital": {"eV": 4.05, "percent_on_the_guest": 0}}, "-3": {"is_settled": false, "nearest_atoms_Å": {"O": [2.3, 2.31, 2.31, 2.32, 2.34]}, "guest_off_its_site_Å": 0.07, "largest_move_of_a_host_atom_Å": 0.47, "the_cell's_moment_μB": 0, "highest_filled_orbital": {"eV": -0.33, "percent_on_the_guest": 0}, "lowest_empty_orbital": {"eV": 4.02, "percent_on_the_guest": 0}}}}, "DD-RSH-CAM": {"moments_and_shares": "Hirshfeld's and Voronoi's, in our DFT code", "nearest_atoms_of_the_replaced_atom_Å": {"O": [1.78, 1.98, 1.99, 2.0, 2.01]}, "by_charge": {"+1": {"nearest_atoms_Å": {"O": [2.4, 2.43, 2.45, 2.49, 2.5, 2.53]}, "guest_off_its_site_Å": 0.41, "largest_move_of_a_host_atom_Å": 1.2, "the_cell's_moment_μB": 0, "highest_filled_orbital": {"eV": -0.41, "percent_on_the_guest": 0}, "lowest_empty_orbital": {"eV": 5.05, "percent_on_the_guest": 0}}, "-3": {"nearest_atoms_Å": {"O": [2.3, 2.32, 2.32, 2.32, 2.35, 2.42]}, "guest_off_its_site_Å": 0.07, "largest_move_of_a_host_atom_Å": 0.49, "the_cell's_moment_μB": 0, "highest_filled_orbital": {"eV": -0.33, "percent_on_the_guest": 0}, "lowest_empty_orbital": {"eV": 5.01, "percent_on_the_guest": 0}}}}}, "structure": {"host": {"relaxed_in": "r²SCAN", "relaxed_by": "our DFT code", "cell": {"a": 3.972, "c": 4.113}, "sites": [["Ba", "1a", 0, 0, 0], ["Ti", "1b", 0.5, 0.5, 0.4818], ["O", "1b", 0.5, 0.5, 0.0394], ["O", "2c", 0.5, 0, 0.5223]], "starting_structure": "a measured one from the Crystallography Open Database"}, "defect_in_r²SCAN": {"supercell_vectors_Å": [[-3.972, -7.944, -4.113], [3.972, -7.944, 4.113], [-7.944, 3.972, 4.113]], "the_16_nearest_atoms_from_the_guest_by_charge_Å": {"+1": [["O", 0.36, 0.23, -2.35], ["O", 0.36, 0.24, 2.37], ["O", 0.28, 2.41, -0.05], ["O", -0.66, -2.36, 0.02], ["O", 2.48, 0.18, 0.01], ["O", -2.28, 0.25, -1.01], ["Ba", -1.67, -1.75, 2.3], ["Ba", -1.66, -1.84, -2.32], ["Ba", -1.59, 2.27, 2.1], ["Ba", -1.55, 2.36, -2.16], ["Ba", 2.34, -1.72, 2.06], ["Ba", 2.34, -1.67, -2.11], ["Ba", 2.27, 2.17, 1.95], ["Ba", 2.28, 2.17, -2.03], ["Ti", -3.81, 0.21, 0.2], ["O", -1.51, -3.58, 0.02]], "-3": [["O", -2.27, 0.04, 0.16], ["O", 0.02, -2.29, 0.14], ["O", 2.29, -0.01, 0.12], ["O", 0.06, 2.29, 0.14], ["O", 0.04, 0.0, -2.33], ["O", 0.0, -0.01, 2.39], ["Ba", -1.96, 1.95, -2.02], ["Ba", -1.96, -1.95, -2.01], ["Ba", -1.94, 1.97, 2.04], ["Ba", 1.96, -1.96, 2.03], ["Ba", 1.97, 1.96, -2.02], ["Ba", 1.96, 1.96, 2.04], ["Ba", 1.97, -1.96, -2.03], ["Ba", -1.96, -1.98, 2.04], ["Ti", -4.02, -0.01, -0.06], ["Ti", 0.01, -4.04, -0.08]]}}}, "notes": {"on all the methods": ["By its imaginary polar vibration the perfect crystal would distort at 0 K, and these numbers are for the undistorted form.", "Charges from +1 to −3 were calculated, in a supercell of 60 atoms whose images lie 9.8 Å apart. There, at one mean-value k-point, away from Γ, VASP relaxed 82 defect structures with PBEsol, and then, with r²SCAN, the best at each charge that the defect held. A relaxation stops, often at its first step in the second functional, once it is predicted to gain under 4 meV more in the first or 8 meV in the second (16 after its first step), and that gain is counted. One that runs out of steps may have up to 50 meV left. The size correction (after Kumagai and Oba) uses a static permittivity taken as 21 to over 200 by axis. In our DFT code's perturbation theory with r²SCAN a polar vibration is imaginary, at 130i cm⁻¹, so the crystal has no static permittivity of its own, and that vibration is taken as real and very soft. Of the structures in PBEsol, 28 began from random distortions, at charges of +1, 0 and −3, and 24 of these came to no usable end. Where PBEsol left other forms near the best there, the lowest few were relaxed in r²SCAN too. Last, at +1 and −1, 23 in PBEsol began with two of the host's O atoms joined, which led to a lower state at a charge of +1 and −1. That stage, with its finds carried to nearby charges, lowered the first supercell's own state by 2.58 eV at +1 and 1.93 eV at −1.", "This K has no valence electron left to give once the defect's charge is −3, so at +1 the further holes are on the host's atoms.", "Only the nearest neighbours are listed, so longer bonds may be left out.", "Every value leaves out spin–orbit coupling, which in r²SCAN hardly changes the host's gap.", "The host was relaxed with its symmetry kept. On a coarser k-mesh that both codes took, VASP's gap with the supercell's PAW files differs from our DFT code's in HSE06 by −0.095 eV (−2.9%), and in DD-RSH-CAM by −0.104 eV (−2.4%). The conduction-band bottom is set by our DFT code's gap, so depths below it from VASP's cells would change by as much against VASP's own.", "DD-RSH-CAM's share of exact exchange comes from the electronic permittivity in r²SCAN, and wasn't made self-consistent. Fitted to the screening in the random-phase approximation on r²SCAN's bands, its inverse range is 1.45 Å⁻¹.", "The search can still miss a lower structure. In 91 settled defects of a random sample, twelve further random starting structures at each charge that they held lowered the least energy at some Fermi level by over 0.1 eV in 11, in r²SCAN's first supercell. The median of those falls was 0.4 eV (17% of the gap), and the largest 1.9 eV. Counting unstable charges too, 27 of 424 states fell by over 0.1 eV. This record's values include no such further random structures.", "To scale any error here, 0.1 eV is 3% of this crystal's gap in HSE06. The tests and other runs of ours that the methods' notes cite mostly used earlier builds of the programs."], "on r²SCAN": ["Aligned by the mean electrostatic potential, HSE06's valence-band top lies 0.73 eV below r²SCAN's, and its conduction-band bottom 0.40 eV above r²SCAN's, whose gap is 2.18 eV with the supercell's settings. Unless it is said below, a deep level stays put while those edges move, so its depth changes by that edge's shift.", "With r²SCAN, VASP also relaxed the states that are stable or nearly so in a larger supercell, of 130 atoms whose images lie 12.6 Å apart, and corrected them likewise. That changed their energies by +0.10 eV at +1, 0.00 eV at 0, +0.15 eV at −1, −0.01 eV at −2 with the hole trapped and +0.09 eV at −3. The results include those changes, while the structures and the relaxation that follows a capture are the first cell's. Any other charge takes the change of the nearest one that was repeated without a trapped carrier. Counting from the valence-band top, the first cell alone gave (+1/−1) unsettled at 0.88 eV; (−1/−3) at 0.88 eV.", "The level (+1/−3) is where those two charges cross, but the charge 0 may be stable between them, since its hole might trap itself in so polar a crystal, and no distortion that would trap it was calculated. The charge of +1 may not be stable at all, since the state at a charge of 0 may lie lower.", "At a charge of −3, it has 6 O at 2.27 to 2.39 Å, where Ti had 6 O at 1.82 to 2.29 Å. At a charge of +1, it has 6 O at 2.38 to 2.51 Å, where Ti had 6 O at 1.82 to 2.29 Å, and lies 0.5 Å off the site, and 2 O atoms have moved 1.2 Å away from the defect's site, and two O have formed a bond of 1.49 Å.", "At a charge of −1 it or the atoms near it can rearrange, but the best such structure that was found misses being stable by 0.06 eV where it comes nearest: it has 6 O at 2.32 to 2.62 Å, where Ti had 6 O at 1.82 to 2.29 Å, and lies 0.5 Å off the site, and one O atom has moved 1.3 Å away from the defect's site, and two O have formed a bond of 1.48 Å.", "The following capture's numbers are only for information, and aren't settled, since one of its two states is never stable. At a charge of −2 the defect can capture an electron from the conduction-band bottom, which frees 2.75 eV. The atoms then move, by 2.4 amu^½ Å in mass-weighted distance, and give 1.25 eV to phonons, so the emission peaks at 1.49 eV. Of that relaxation, 0.35 eV is the correction for the cell's size, mostly for the ions' polarisation beyond it. The motion and its forces are only those within the cell. By the forces that set off that motion, the phonons' mean energy is 59 meV, and so the Huang–Rhys factor is 21. That makes the band 0.64 eV wide at half its height in the cold, and 0.71 eV at 300 K. The two states' parabolas cross 0.45 eV up, which is the classical barrier to capture without light. Any error in HSE06's gap passes into these energies. This capture is at the level (−2/−3), 0.56 eV above the valence-band top and 2.75 eV below the conduction-band bottom. That isn't among the levels above, since the state at a charge of −2 misses being stable by 0.32 eV where it comes nearest. In that state the hole traps itself. It is shared by two O, which close from 2.66 to 2.30 Å and hold 45% and 32% of its orbital.", "These further numbers aren't settled. By r²SCAN's own states, at +1, 0, −1 and −3, without the trapped one, (0/−1) lies 0.71 eV inside the valence band, and (+1/−3) lies 0.88 eV above the valence-band top.", "With the Fermi level at the valence-band top, the formation energy is 6.54 eV at a charge of −2. By these runs that charge is never stable.", "O₂ is taken as no richer than at 1000 K and 1 bar, and all else is at 0 K. With the Fermi level less than 0.94 eV below the conduction-band bottom its energy is below zero, so it would form until it had pushed the Fermi level back.", "In such a compound of Ti, HSE06's gap may be too wide as well as too narrow, and the levels' depths err with it. The edges' error also passes into the formation energies of charged states, and of those with a shallow or localised carrier.", "The chemical potentials rest on energies at 0 K in r²SCAN, by our DFT code, of the elements, the host and any competing phases, each relaxed within its symmetry and searched for lower magnetic states in small cells. Those phases were picked from lists of known and predicted crystals by earlier calculations and learned potentials' estimates, so one may have been missed. Unmeasured cells that seem to be only the host with a little of the guest weren't counted.", "Between the charges +1 and −3 this K's Bader charge changes by only 0.05 e, so the carriers that make that difference probably lie mostly on the host's atoms."], "on HSE06": ["Our DFT code then relaxed the perfect cell and five of the defect's structures in HSE06, on the same lattice. The perfect cell's atoms moved by up to 0.03 Å, which gained 0.16 eV, and the defect's structures were given the same moves beforehand. The valence-band top and the gap of 3.35 eV are HSE06's by our DFT code for the crystal's own cell, whose atoms were relaxed likewise, but on a k-mesh and with its symmetry kept. That widened the gap by 0.04 eV.", "At each structure's end our DFT code searched for a lower electronic state, with the net spin free. The atoms were held in that search, so it can miss a state that is lower only once they have moved. For the states that count it found none more than 0.03 eV lower.", "With r²SCAN, VASP also relaxed the states that are stable or nearly so in a larger supercell, of 130 atoms whose images lie 12.6 Å apart, and corrected them likewise. That changed their energies by +0.10 eV at +1, 0.00 eV at 0, +0.15 eV at −1, −0.01 eV at −2 and +0.09 eV at −3. HSE06 wasn't run in that cell, and its energies at those charges are given the same changes. Any other charge takes the change of the nearest one that was repeated without a trapped carrier. Where its own hole is spread and not trapped, that state takes the change of the one without it.", "As the Fermi level rises through the gap, the defect's charge seems to go from +1 to −3. (+1/−3) isn't settled: at a charge of 0, its hole might trap itself in so polar a crystal, and no distortion that would trap it was calculated. The charge of +1 may not be stable at all, since the state at a charge of 0 may lie lower.", "Counting from the valence-band top, the study from r²SCAN's energies, in HSE06's gap of 3.31 eV on r²SCAN's structure, has (+1/−3) unsettled at 0.88 eV.", "At a charge of −1 it can rearrange, but the best such structure that was found misses being stable by 0.12 eV where it comes nearest: it has 6 O at 2.35 to 2.60 Å, where Ti had 6 O at 1.77 to 2.34 Å, and lies 0.4 Å off the site, and one O atom has moved 1.3 Å away from the defect's site, and two O have formed a bond of 1.44 Å.", "The defect's own relaxation in HSE06 gained 0.28 eV at +1, 0.13 eV at 0, 0.19 eV at −1, 0.15 eV at −2 and 0.13 eV at −3.", "The following capture's numbers are only for information, and aren't settled, since one of its two states isn't counted as stable. At a charge of −2 the defect can capture an electron from the conduction-band bottom, which frees 2.84 eV. The atoms then move, by 3.0 amu^½ Å in mass-weighted distance, and give 1.62 eV to phonons, so the emission peaks at 1.22 eV. Of that relaxation, 0.34 eV is the correction for the cell's size, mostly for the ions' polarisation beyond it. The motion and its forces are only those within the cell. By the forces that set off that motion, the phonons' mean energy is 61 meV, and so the Huang–Rhys factor is 27. That makes the band 0.74 eV wide at half its height in the cold, and 0.81 eV at 300 K. The two states' parabolas cross 0.23 eV up, which is the classical barrier to capture without light. Any error in HSE06's gap passes into these energies. This capture is at the level (−2/−3), 0.51 eV above the valence-band top and 2.84 eV below the conduction-band bottom. That isn't among the levels above, since the state at a charge of −2 misses being stable by 0.48 eV where it comes nearest.", "These further numbers aren't settled. By HSE06's own states, at +1, 0, −1, −2 and −3, (0/−1) lies 0.57 eV inside the valence band, and (+1/−3) lies 0.99 eV above the valence-band top.", "In such a compound of Ti, HSE06's gap may be too wide as well as too narrow, and the levels' depths err with it."], "on DD-RSH-CAM": ["Our DFT code then relaxed the perfect cell and five of the defect's structures in DD-RSH-CAM, on the same lattice. The perfect cell's atoms moved by up to 0.04 Å, which gained 0.24 eV, and the defect's structures were given the same moves beforehand. The valence-band top and the gap of 4.31 eV are DD-RSH-CAM's by our DFT code for the crystal's own cell, whose atoms were relaxed likewise, but on a k-mesh and with its symmetry kept. That widened the gap by 0.05 eV. DD-RSH-CAM's share of exact exchange falls from 100% at short range to 18% at long range, which is the inverse of the crystal's electronic permittivity, and is half way between at 0.3 Å. Where a band edge is made of d levels whose shell isn't full, DD-RSH-CAM's gap can be far too wide: by 1 to 3 eV in the monoxides from MnO to NiO (Liu et al., 2020, J. Phys.: Condens. Matter 32, 015502). In our tests it is 0.7 eV too wide in TiO₂, whose shell is empty, and in LiCoO₂, whose cobalt has no moment, it is 6.5 eV where HSE06 gives 4.2.", "At each structure's end our DFT code searched for a lower electronic state, with the net spin free. The atoms were held in that search, so it can miss a state that is lower only once they have moved. For the states that count it found none more than 0.03 eV lower.", "With r²SCAN, VASP also relaxed the states that are stable or nearly so in a larger supercell, of 130 atoms whose images lie 12.6 Å apart, and corrected them likewise. That changed their energies by +0.10 eV at +1, 0.00 eV at 0, +0.15 eV at −1, −0.01 eV at −2 and +0.09 eV at −3. DD-RSH-CAM wasn't run in that cell, and its energies at those charges are given the same changes. Any other charge takes the change of the nearest one that was repeated without a trapped carrier. Where its own hole is spread and not trapped, that state takes the change of the one without it.", "As the Fermi level rises through the gap, the defect's charge goes from +1 to −3. (+1/−3) lies 1.54 eV above the valence-band top and 2.78 eV below the conduction-band bottom. It takes more than one electron at once (negative U), and there the charge 0 lies 1.62 eV higher, −1 lies 0.12 eV higher and −2 lies 0.39 eV higher.", "Counting from the valence-band top, the study from r²SCAN's energies, in HSE06's gap of 3.3 eV, has (+1/−3) unsettled at 0.88 eV.", "At a charge of −3, it has 6 O at 2.30 to 2.42 Å, where Ti had 6 O at 1.76 to 2.35 Å. At a charge of +1, it has 6 O at 2.40 to 2.53 Å, where Ti had 6 O at 1.76 to 2.35 Å, and lies 0.4 Å off the site, and 2 O atoms have moved 1.2 Å away from the defect's site, and two O have formed a bond of 1.44 Å.", "At a charge of −1 it can rearrange, but the best such structure that was found misses being stable by 0.12 eV where it comes nearest: it has 6 O at 2.35 to 2.57 Å, where Ti had 6 O at 1.76 to 2.35 Å, and lies 0.4 Å off the site, and one O atom has moved 1.2 Å away from the defect's site, and two O have formed a bond of 1.43 Å.", "The defect's own relaxation in DD-RSH-CAM gained 0.48 eV at +1, 0.25 eV at 0, 0.34 eV at −1, 0.25 eV at −2 and 0.21 eV at −3.", "The following capture's numbers are only for information, and aren't settled, since one of its two states isn't counted as stable. At a charge of −2 the defect can capture an electron from the conduction-band bottom, which frees 3.17 eV. The atoms then move, by 3.0 amu^½ Å in mass-weighted distance, and give 1.63 eV to phonons, so the emission peaks at 1.54 eV. Of that relaxation, 0.34 eV is the correction for the cell's size, mostly for the ions' polarisation beyond it. The motion and its forces are only those within the cell. By the forces that set off that motion, the phonons' mean energy is 59 meV, and so the Huang–Rhys factor is 27. That makes the band 0.73 eV wide at half its height in the cold, and 0.81 eV at 300 K. The two states' parabolas cross 0.37 eV up, which is the classical barrier to capture without light. Any error in DD-RSH-CAM's gap passes into these energies. This capture is at the level (−2/−3), 1.14 eV above the valence-band top and 3.17 eV below the conduction-band bottom. That isn't among the levels above, since the state at a charge of −2 misses being stable by 0.39 eV where it comes nearest.", "The search didn't go past a charge of +1, at which two O are bonded to each other. Such a state can often take a further hole, so a higher charge may be stable."]}, "run_times": ["HSE06 single point, with a search for lower states, in our DFT code, 2 runs (60 atoms): 105 to 219 s each on 8 vCPUs (AMD EPYC, Intel Xeon).", "HSE06 relaxation, with a search for lower states, in our DFT code, 6 runs (60 atoms): 163 to 2,731 s each on 8 vCPUs (AMD EPYC, Intel Xeon).", "HSE06 band edges of the host in our DFT code (5 atoms): 8 s on 16 vCPUs (AMD EPYC).", "HSE06 relaxation of the host's own cell in our DFT code (5 atoms): 14 s on 8 vCPUs (AMD EPYC).", "HSE06 band edges of the host in our DFT code (5 atoms): 40 s on 8 vCPUs (Intel Xeon).", "DD-RSH-CAM single point, with a search for lower states, in our DFT code, 2 runs (60 atoms): 339 to 384 s each on 8 vCPUs (AMD EPYC, Intel Xeon).", "DD-RSH-CAM relaxation, with a search for lower states, in our DFT code, 6 runs (60 atoms): 299 to 3,318 s each on 8 vCPUs (AMD EPYC, Intel Xeon).", "DD-RSH-CAM band edges of the host in our DFT code (5 atoms): 9 s on 16 vCPUs (AMD EPYC).", "DD-RSH-CAM relaxation of the host's own cell in our DFT code (5 atoms): 21 s on 8 vCPUs (AMD EPYC).", "DD-RSH-CAM band edges of the host in our DFT code (5 atoms): 21 s on 8 vCPUs (AMD EPYC).", "HSE06 single point of a reference in our DFT code, 2 runs (1 to 2 atoms): 16 to 37 s each on 8 vCPUs (AMD EPYC).", "r²SCAN single point, with a search for lower states, in our DFT code, 3 runs (60 atoms): 29 to 54 s each on 8 vCPUs (AMD EPYC, Intel Xeon).", "r²SCAN single point of a reference in our DFT code, 2 runs (1 to 2 atoms): 4 to 6 s each on 8 vCPUs (AMD EPYC)."]}